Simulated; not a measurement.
{"formula": "SrSb2O4", "space_group": "C2/m", "property": "spin–orbit splittings at the band edges", "method": {"name": "r²SCAN with spin–orbit coupling", "program": "dft", "known_error": "In our tests on 11 semiconductors with no atom heavier than tellurium, r²SCAN's split-off energies were typically 5% under the measured ones (in Carrier and Wei, arXiv:cond-mat/0403409), while its gaps are usually too narrow, and its spin splittings have had only one test against measurement (Sakano et al., arXiv:1205.3005)."}, "notes": ["The bands, and so the gap, were made self-consistent with spin–orbit coupling, with no atom moved.", "The crystal has an inversion, which with time reversal keeps every level twofold, so no band's spins are split.", "Coordinates of k are in the reciprocal axes of the conventional cell.", "The remaining notes are on the crystal's structure and ground state.", "The gap in r²SCAN+rVV10 is typically 20 to 30% too narrow, by our tests."], "caution": "The crystal's structure or ground state is in some doubt; see the notes after the results.", "structure": {"cell": {"a": 19.33, "b": 4.161, "c": 6.302, "beta": 97.08}, "sites": [["Sr", "4i", 0.2437, 0, 0.2526], ["Sb", "4i", 0.0947, 0, 0.8582], ["Sb", "4i", 0.413, 0, 0.7183], ["O", "4i", 0.0986, 0, 0.1835], ["O", "4i", 0.1937, 0, 0.8608], ["O", "4i", 0.3163, 0, 0.605], ["O", "4i", 0.4044, 0, 0.0376]], "relaxed_in": "r²SCAN+rVV10", "starting_structure": "a guess, made by putting other elements into another crystal's structure, and relaxing or resizing it with learned potentials"}, "values": {"r²SCAN_gap_without_the_coupling_eV": 3.33, "r²SCAN_gap_with_the_coupling_eV": 3.32, "valence_top_at": "zone-boundary point k = (1, 0, 0)", "conduction_bottom_at": "near k = (0.04, 0.43, −0.49)", "valence_spin_splitting_meV": 0, "valence_spin_splitting_coefficient_α_eV_Å": 0, "conduction_spin_splitting_meV": 0, "conduction_spin_splitting_coefficient_α_eV_Å": 0}, "ground_state": {"method": "r²SCAN+rVV10", "program": "dft", "energy_above_hull_meV_per_atom": 6, "magnetic_order": "none"}, "notes_on_the_results": {"notes": ["Without the coupling, neither edge is a threefold level that lies clear of the other bands, so no split-off energy is given.", "The remaining notes are on the crystal's structure and ground state.", "Learned potentials relaxed some other structures of this formula and put them higher, and DFT didn't calculate them, so one may still be lower."]}, "run_times": {"this_property": ["r²SCAN single point, 2 runs (14 atoms): 7 s (36 k-points) and 22 s (162 k-points) on 4 vCPUs (AMD EPYC).", "r²SCAN single point with band energies (14 atoms, 36 k-points, bands at 90 k-points): 9 s on 16 vCPUs (AMD EPYC).", "r²SCAN single point with band energies, 2 runs (14 atoms, 36 k-points): 13 s (bands at 32 k-points) and 14 s (bands at 41 k-points) on 4 vCPUs (AMD EPYC).", "r²SCAN+SOC single point with band energies (14 atoms, 36 k-points, with a search for the band edges over many further k-points): 13 s on 16 vCPUs (AMD EPYC).", "Together these used 9.6 vCPU-minutes."]}}